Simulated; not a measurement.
{"formula": "Ra2RuF8", "space_group": "C2/m", "property": "band gap", "method": {"name": "HSE06, without phonons or spin–orbit coupling", "program": "dft", "known_error": "In our one test on a magnet of a 4d or 5d metal HSE06's gap was about 2 eV wider than the measured one, and in 44 magnetic insulators of 3d metals it missed by 0.7 eV on average."}, "notes": ["Whether the gap is direct is judged in the zone of the magnetic cell, which is twice as large as the crystal's primitive cell and folds its bands.", "Excitations within a partly filled d shell can absorb light far below this gap.", "Spin–orbit coupling, which is left out, may change this gap.", "The remaining notes are on the crystal's structure and ground state.", "Nearly all the compounds of Ra from which the hull is built are copies of like elements' compounds, so a missing competing phase is likelier than usual.", "The magnetic orders were compared without spin–orbit coupling, which is strong on Ru, and can change which is lowest.", "r²SCAN can choose the wrong magnetic order, or give one to a crystal that really has none."], "caution": "The crystal's structure or ground state is in some doubt; see the notes after the results.", "structure": {"cell": {"a": 10.957, "b": 8.15, "c": 5.064, "beta": 109.93}, "sites": [["Ra", "4i", 0.3338, 0, 0.6398], ["Ru", "2a", 0, 0, 0], ["F", "4i", 0.1039, 0, 0.7739], ["F", "4i", 0.4103, 0, 0.1948], ["F", "8j", 0.1154, 0.1665, 0.2384]], "relaxed_in": "r²SCAN", "starting_structure": "a guess, made by putting other elements into another crystal's structure, with its cell estimated from like compounds, by learned potentials and a fit to DFT's volumes"}, "values": {"band_gap_eV": 2.82, "gap_type": "direct", "least_direct_gap_eV": 2.82, "band_gap_with_spin_orbit_eV": null}, "ground_state": {"method": "r²SCAN", "program": "dft", "energy_above_hull_meV_per_atom": 47, "band_gap_eV": 0.95, "band_gap_with_spin_orbit_eV": 0.89, "magnetic_order": "antiferromagnetic", "kind_of_order_is_decided_in_this_method": false}, "notes_on_the_results": {"notes": ["HSE06 with spin–orbit coupling isn't set up here for magnets. The change that the coupling makes in r²SCAN would leave a gap of 2.76 eV, but what it does to this partly filled shell there needn't hold in HSE06.", "The remaining notes are on the crystal's structure and ground state.", "The magnetic order is undecided, since the lowest states are too close to rank with confidence.", "The gap depends on the order: in r²SCAN and on the same k-points, another state, with a net moment of 2.0 μB per formula unit, has a gap that is 0.06 eV narrower."]}, "run_times": {"this_property": ["HSE06 single point with band energies (22 atoms, 12 k-points, bands at 4 k-points, spin-polarised): 24 s on 32 vCPUs (AMD EPYC)."]}}